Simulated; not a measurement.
{"formula": "As2Te2S", "space_group": "P-1", "property": "band gap", "method": {"name": "HSE06, without phonons or spin–orbit coupling, but for the values that name the coupling", "program": "dft"}, "notes": ["HSE06's band edges were sought on its k-mesh, at points where the ground state's bands lie at or near their edges, and where its own levels pointed to a narrower gap. So a place that symmetry doesn't fix is usually taken from those bands, and is only rough.", "The change that spin–orbit coupling makes to the gap is from HSE06 made self-consistent with it.", "Coordinates of k are in the reciprocal axes of the conventional cell."], "caution": "The crystal's structure or ground state is in some doubt; see the notes after the results.", "structure": {"cell": {"a": 6.094, "b": 6.685, "c": 7.64, "alpha": 80.08, "beta": 79.14, "gamma": 77.26}, "sites": [["As", "2i", 0.0673, 0.2429, 0.2349], ["As", "2i", 0.3547, 0.7342, 0.1245], ["Te", "2i", 0.2194, 0.2193, 0.8892], ["Te", "2i", 0.399, 0.3708, 0.3314], ["S", "2i", 0.2, 0.9068, 0.361]], "relaxed_in": "r²SCAN+rVV10", "starting_structure": "a calculated one from the Alexandria database"}, "values": {"band_gap_eV": 0.77, "gap_type": "indirect", "valence_top_at": "zone-boundary point k = (0.5, 0, 0)", "conduction_bottom_at": "near k = (0.45, 0.28, 0.38)", "least_direct_gap_eV": 0.94, "least_direct_gap_at": "zone-boundary point k = (0.5, 0, 0)", "band_gap_with_spin_orbit_eV": 0.75, "least_direct_gap_with_spin_orbit_eV": 0.91}, "ground_state": {"method": "r²SCAN+rVV10", "program": "dft", "energy_above_hull_meV_per_atom": 59, "band_gap_eV": 0.43, "band_gap_with_spin_orbit_eV": 0.42, "magnetic_order": "none"}, "notes_on_the_results": {"notes": ["The remaining notes are on the crystal's structure and ground state.", "The crystal's relaxation moved far from the starting structure.", "Another structure of this formula, one built by analogy with a form of Bi₂Te₂S, in space group R-3m, whose strongest bonds, judged by their lengths, form layers, lies 28 meV per atom below the crystal."], "on_the_method": {"known_error": "In our tests on 27 semiconductors to which it gave under 1 eV, HSE06 missed the measured gap by 0.2 eV on average."}}, "run_times": {"this_property": ["HSE06 single point with band energies (10 atoms, 60 k-points, bands at 7 k-points): 30 s on 32 vCPUs (AMD EPYC).", "HSE06 single point with band energies (10 atoms, 18 k-points, bands at 2 k-points): 16 s on 16 vCPUs (AMD EPYC).", "HSE06+SOC single point with band energies (10 atoms, 18 k-points, bands at 2 k-points): 2.6 min on 16 vCPUs (AMD EPYC).", "Together these used 62 vCPU-minutes."]}}